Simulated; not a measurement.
{"formula": "WFeP8", "space_group": "P-31c", "property": "surface energy and work function", "of": {"face": "(0 0 0 1)", "terminations": ["Fe, with P at 0.30 Å beneath it as cut", "P, with 3 P at 0.99 Å beneath it as cut"]}, "method": {"name": "r²SCAN on a slab", "program": "dft", "known_error": "In our r²SCAN tests, work functions were 0.2 eV too low on average and up to 0.7 (37 faces of 16 crystals), and five elements' mean surface energies within 21% of measurement; compounds' are untested."}, "notes": ["The slab has no spin, so any moment that Fe would take up at the face is left out.", "The surface stress is rough: in our test on one face of a metal, it went from 0.8 to 1.9 N/m with the mesh and the thickness.", "The cut breaks 9.1 Fe–P (2.23 Å) and 6.1 W–P (2.49 Å) bonds per nm², for the two new faces together.", "The slab's two sides differ, so its energy and stress are their means, and any pair of numbers is in the order of the terminations.", "The slab is bare and stoichiometric. A learned potential (PET-OMat) chose its cut and starting positions, from which r²SCAN relaxed it, with its middle held. A reconstruction may have been missed, and no other thickness was tried.", "The values leave out spin–orbit coupling.", "The remaining notes are on the crystal's structure and ground state.", "r²SCAN puts the magnetic metals Cr, Fe and Co too low in energy beside many of their compounds, so one that has been made can seem unstable, most of all where that element is among its competing phases."], "caution": "The crystal's structure or ground state is in some doubt; see the notes after the results.", "structure": {"cell": {"a": 6.168, "c": 8.731}, "sites": [["W", "2c", "1/3", "2/3", 0.25], ["Fe", "2b", 0, 0, 0], ["P", "4f", "1/3", "2/3", 0.5347], ["P", "12i", 0.0432, 0.3135, 0.6484]], "relaxed_in": "r²SCAN", "starting_structure": "a guess, made by putting other elements into another crystal's structure, and relaxing or resizing it with learned potentials", "slab": {"atoms": 40, "thickness_A": 17.5, "surface_cell": {"a": 6.17, "b": 6.17, "gamma": 120.0}}}, "values": {"mean_surface_energy_J_per_m2": 1.43, "work_function_eV": [4.09, 5.1], "mean_tensile_surface_stress_averaged_over_directions_N_per_m": 1.2, "outer_atoms_move_out_from_slab_middle_A": [{"Fe": -0.16}, {"P": 0.1}]}, "ground_state": {"method": "r²SCAN", "program": "dft", "energy_above_hull_meV_per_atom": 66, "magnetic_order": "none"}, "notes_on_the_results": {"notes": ["Another cut of this face gives 1.4 J/m².", "The remaining notes are on the crystal's structure and ground state.", "The ground state's bands, in r²SCAN, touch or overlap only slightly, and that functional can close a real gap."]}, "run_times": {"this_property": ["The learned potential PET-OMat, first guess at the structure, which DFT may not use (20 atoms): 9 s on 4 vCPUs (AMD EPYC).", "The learned potential PET-OMat, screening and relaxations of candidate slabs, 4 runs: from 1.8 min (at most 112 atoms, 1 face) to 5.1 min (at most 112 atoms, 12 faces) on 16 vCPUs (AMD EPYC), summing to 11 min.", "r²SCAN relaxation in a fixed cell, 4 runs (cell with vacuum): from 29 s (40 atoms, 36 k-points, 6 steps) to 1.8 min (80 atoms, 24 k-points, 8 steps) on 16 vCPUs, summing to 5.2 min.", "r²SCAN single point, 8 runs: from 20 s (20 atoms, 648 k-points) to 2.2 min (40 atoms, 432 k-points) on 16 vCPUs, summing to 10 min.", "Together these used 7.1 vCPU-hours.", "These runs were for 4 cuts of its faces together."]}}